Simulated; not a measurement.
{"formula": "In3AsSe3", "space_group": "Cm", "property": "Bader charges", "method": {"name": "r²SCAN+rVV10, with Bader's analysis of the density", "program": "our DFT code", "known_error": "In our tests on over 100 crystals, our DFT code's and VASP's mean charges of an element differed by 0.01 e in the median, and by about 0.3 e at most, in perchlorates, where our DFT code's match a calculation with all the electrons."}, "notes": ["Sites are numbered by element in the order of the structure's list, and are given only where an element's atoms differ by 0.05 e or more.", "A Bader charge is not an oxidation state: in a salt it's usually smaller, and in an alloy it also counts how the atoms share the space.", "Our own script averages the atoms' charges, and gives any maximum of the density on a bond between two like atoms of a non-metal or metalloid to those atoms."], "caution": "The crystal's structure or ground state is in some doubt; see the notes after the results.", "structure": {"cell": {"a": 13.843, "b": 4.15, "c": 7.223, "beta": 100.01}, "sites": [["In", "2a", 0, 0, 0], ["In", "2a", 0.2284, 0, 0.7636], ["In", "2a", 0.488, 0, 0.4963], ["As", "2a", 0.4214, 0, 0.8108], ["Se", "2a", 0.1847, 0, 0.0885], ["Se", "2a", 0.6791, 0, 0.5335], ["Se", "2a", 0.9122, 0, 0.299]], "relaxed_in": "r²SCAN+rVV10", "starting_structure": "a calculated one from the Materials Project"}, "values": {"mean_charges_e": {"In": 1.02, "As": -0.84, "Se": -0.74}, "charges_of_unlike_sites_e": {"In1": 0.98, "In2": 1.04, "In3": 1.04}, "mean_basin_volumes_Å3": {"In": 21.7, "As": 31.8, "Se": 35.8}}, "ground_state": {"method": "r²SCAN+rVV10", "program": "our DFT code", "energy_above_hull_meV_per_atom": 18, "magnetic_order": "none"}, "notes_on_the_results": {"notes": ["The remaining notes are on the crystal's structure and ground state.", "In r²SCAN+rVV10, a gap as narrow as this crystal's is often half the real one, or less."]}, "run_times": {"this_property": ["Our DFT code, r²SCAN+rVV10 single point with Bader charges (7 atoms, 200 k-points): 30 s on 4 vCPUs (AMD EPYC)."]}}